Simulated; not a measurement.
{"material": "amorphous SiO₂/largely crystalline HfO₂ with an oxide layer of 50% In and 50% U", "family": "dipole layers between amorphous silica and largely crystalline hafnia", "design": {"dopant": "U", "codopant": "In", "share": 50}, "added_cations_1e14_per_cm2": {"In": 3.63, "U": 3.63}, "method": "Learned potentials made this structure. NEP89 quenched the two films, and PET-MAD relaxed them, and then, with every mass set to 25 u, melted the middle of the stack at 5000 K, held it at 3200 K for 4.5 ps, cooled it to 1400 K in 9 ps and then to 100 K, and relaxed it. r²SCAN at 500 eV (PAW, Γ point, dipole correction) then relaxed it for up to 12 steps, towards 0.12 eV/Å. Atoms tagged 0 stayed where the potentials put them, and those tagged 2 moved as one body. The undoped stacks' and crystalline oxides' values were calculated beforehand in the DFT code, with the same PAW files. A threshold shift is the vacuum step of a blank, which is the same stack with a layer of HfO₂, less this stack's.", "check_against_measurements": "This method missed its check: for six elements, differences between mean shifts were 0.32 V off, where 0.25 was allowed and predicting no change gives 0.44. That supports a large change's direction, and not its size. The other quantities are unchecked. No measured shift was compared for In. No measured shift was compared for U.", "limits": "There is no silicon channel, gate metal or fixed charge, and the layer was put at the interface by hand. The potentials have no explicit long-range electrostatics. PET-MAD's energies favour large dipoles more than r²SCAN's do, so it probably exaggerates differences between layers. The slab's free faces can set its gap. The melt's height is fixed by an assumed volume for each oxide, which the added thickness mostly repeats.", "note": "This is one small glass. Its step scatters from glass to glass by 0.6 to 1.2 V, depending on the layer, so only the mean of many is a prediction. A state's shares are as the DFT code divides it among the atoms, and another division would give other shares.", "zero_of_the_shifts": "The blank only adds HfO₂ to HfO₂, which should shift nothing, yet its vacuum step lies 0.26 ± 0.05 V from that of the stack with no layer, for an unknown cause. So the zero of these shifts is unsure by about that much, and those from the blank were mostly more negative than the measured ones. This layer's mean shift is negative from the blank and positive from the stack with no layer, so the calculation doesn't show which way it moves a threshold.", "threshold_shift_of_all_cells_V": {"mean": -0.14, "standard_error": 0.062, "cells": 125, "mean_from_the_stack_with_no_layer": 0.115}, "r2SCAN": {"vacuum_step_hafnia_less_silica_eV": -0.982, "slab_gap_eV": 1.787, "highest_filled_state_shares": {"O": 0.95, "Si": 0.0, "Hf": 0.04, "In": 0.0, "U": 0.0}, "lowest_empty_state_shares": {"O": 0.1, "Si": 0.0, "Hf": 0.0, "In": 0.0, "U": 0.89}, "threshold_shift_V": 0.208, "largest_force_left_eV_per_angstrom": 0.139, "dopants": {"In": {"effective_coordination_number": 4.22, "oxygen_bond_angstrom": 2.082, "share_of_its_oxygens_on_Si": 0.4, "share_of_its_oxygens_on_Hf": 0.47}, "U": {"effective_coordination_number": 3.71, "oxygen_bond_angstrom": 1.961, "share_of_its_oxygens_on_Si": 0.06, "share_of_its_oxygens_on_Hf": 0.62}}, "Si_O_Si_bridges": 44, "oxygens_on_one_Si": 8, "O_O_bonds": 0}, "structure_from_the_learned_potentials": {"cell_angstrom": [10.5, 10.5, 30.0], "elements": "O O O O O O Si O O O O Si O Si O O O O O O Si Si O O O Si O O Si Si O O Si O O O Si Si O O O Si O Si O Si O O O O O Si Si Si O O Si Si O Si O Si O Si O O O Si O O O Si O O O Hf O O O Hf Hf Hf O O O Hf Hf O O O O O O O O O O O Hf O O Hf O Hf O Hf O O Hf Hf O O Hf O O Hf Hf Hf O O O O O Hf Hf Hf O O O O O O Hf O O O Hf Hf O O Hf Hf O O O O O O O In O O U O O O U In In O O O U O O In O O O U", "tags": "10001101011011010100010001101011110100110100101110011000110110110010001012112222121121221212222111111221211221212112211222212111121221121112221211111111111111111111111111", "positions_angstrom": [[0.019, 4.868, 13.137], [0.661, 9.747, 8.37], [6.392, 0.08, 6.106], [7.056, 6.276, 7.995], [9.542, 3.258, 11.729], [6.595, 4.485, 9.921], [3.548, 4.322, 8.617], [1.103, 9.849, 10.912], [1.014, 5.761, 5.748], [2.811, 8.332, 9.9], [8.5, 0.767, 12.091], [2.032, 4.522, 6.046], [3.856, 6.825, 11.911], [6.473, 9.313, 10.089], [0.21, 8.219, 6.252], [8.555, 1.997, 9.647], [8.786, 9.761, 7.095], [3.516, 5.38, 9.81], [6.623, 9.384, 8.52], [3.448, 2.837, 9.265], [7.683, 5.137, 8.926], [4.902, 0.376, 12.08], [4.848, 4.446, 7.648], [6.923, 8.059, 6.17], [3.56, 4.6, 5.395], [10.314, 6.084, 9.74], [7.101, 5.324, 12.5], [0.083, 6.417, 8.159], [1.876, 9.646, 9.496], [8.781, 2.547, 8.12], [7.905, 9.075, 10.777], [2.135, 4.97, 12.119], [3.99, 8.151, 11.034], [4.04, 9.4, 12.17], [0.452, 0.403, 5.992], [8.802, 0.518, 19.373], [10.4, 6.648, 6.549], [6.131, 1.59, 6.673], [0.504, 4.725, 10.274], [9.808, 9.034, 12.57], [1.228, 3.154, 5.598], [0.63, 4.023, 11.796], [7.602, 1.926, 7.232], [0.953, 1.858, 6.559], [0.258, 7.335, 10.701], [5.069, 4.354, 6.041], [8.72, 5.914, 9.91], [5.436, 8.111, 10.348], [3.777, 1.484, 11.829], [2.431, 1.623, 7.168], [10.278, 2.245, 7.613], [2.606, 1.99, 12.866], [8.46, 2.184, 11.274], [3.51, 1.493, 8.36], [5.62, 2.829, 5.721], [5.017, 1.381, 7.826], [8.348, 9.641, 12.235], [6.377, 4.271, 11.536], [8.871, 6.285, 6.062], [3.541, 5.298, 11.442], [1.398, 2.576, 11.967], [7.275, 6.494, 6.404], [7.462, 9.026, 13.418], [0.566, 8.546, 11.723], [2.263, 4.556, 7.658], [8.531, 4.134, 7.988], [5.834, 0.161, 10.768], [10.399, 9.663, 6.925], [6.222, 5.468, 5.649], [3.064, 0.186, 9.169], [1.574, 8.044, 12.928], [7.186, 9.444, 6.985], [10.269, 1.156, 17.161], [3.906, 10.193, 24.593], [1.111, 8.274, 18.847], [5.598, 7.731, 20.372], [9.142, 2.546, 22.592], [7.402, 7.753, 24.548], [7.408, 10.196, 24.596], [5.653, 3.794, 24.176], [0.362, 4.96, 19.27], [7.405, 1.136, 23.071], [6.231, 10.293, 16.522], [5.617, 1.386, 18.887], [3.904, 2.5, 24.543], [3.589, 3.074, 15.75], [3.908, 6.38, 23.07], [9.155, 0.016, 22.782], [6.726, 7.436, 15.755], [3.903, 4.943, 24.601], [6.124, 9.358, 19.279], [2.148, 2.54, 22.59], [0.408, 4.94, 24.605], [9.15, 7.794, 22.59], [5.657, 0.017, 22.778], [2.241, 5.986, 18.977], [9.306, 6.848, 14.592], [5.971, 4.358, 19.57], [8.223, 8.426, 15.204], [2.355, 0.893, 18.875], [1.262, 3.291, 18.56], [5.658, 9.045, 24.168], [5.651, 2.544, 22.587], [2.04, 7.98, 17.015], [7.403, 4.945, 24.605], [9.276, 2.318, 20.51], [3.607, 8.086, 15.449], [0.398, 2.498, 24.546], [9.152, 3.795, 24.18], [5.551, 2.687, 20.449], [5.657, 5.264, 22.786], [1.544, 2.611, 16.041], [7.405, 6.383, 23.075], [3.898, 1.266, 20.937], [5.093, 6.97, 18.524], [2.159, 9.042, 24.168], [0.409, 6.377, 23.073], [1.882, 0.774, 16.907], [4.782, 4.326, 11.818], [2.164, 7.789, 22.583], [7.398, 2.502, 24.548], [3.912, 7.751, 24.541], [9.157, 5.268, 22.793], [4.164, 10.493, 19.278], [3.905, 1.131, 23.068], [2.273, 7.546, 20.394], [10.342, 9.256, 20.858], [3.994, 6.438, 20.896], [7.363, 1.836, 20.995], [0.414, 7.748, 24.54], [0.424, 3.826, 20.866], [2.157, 5.262, 22.783], [9.156, 9.047, 24.173], [3.795, 8.954, 20.523], [7.758, 1.967, 16.987], [0.406, 10.189, 24.599], [4.237, 5.124, 18.88], [2.015, 2.428, 20.332], [1.516, 6.457, 15.96], [2.153, 0.014, 22.779], [0.404, 1.13, 23.073], [2.154, 3.794, 24.176], [0.414, 1.267, 20.966], [5.658, 7.793, 22.583], [8.617, 3.255, 14.931], [4.01, 4.468, 17.065], [8.55, 9.078, 17.248], [3.721, 1.234, 16.397], [8.381, 0.307, 14.968], [5.215, 8.268, 16.765], [7.463, 7.144, 20.803], [9.197, 3.535, 18.94], [7.462, 0.171, 18.029], [9.301, 6.477, 18.921], [0.482, 6.548, 20.89], [2.159, 0.712, 13.771], [7.05, 1.609, 14.886], [8.558, 4.996, 13.809], [2.811, 9.355, 14.099], [6.993, 2.764, 11.8], [10.142, 4.816, 16.915], [3.612, 3.659, 20.174], [9.982, 3.001, 16.873], [3.571, 9.229, 17.78], [5.704, 2.888, 15.127], [0.911, 6.402, 14.085], [5.67, 0.622, 13.468], [1.358, 9.533, 16.011], [3.191, 3.137, 13.844], [9.449, 7.971, 20.024]]}, "structure_after_r2SCAN": {"cell_angstrom": [10.5, 10.5, 30.0], "elements": "O O O O O O Si O O O O Si O Si O O O O O O Si Si O O O Si O O Si Si O O Si O O O Si Si O O O Si O Si O Si O O O O O Si Si Si O O Si Si O Si O Si O Si O O O Si O O O Si O O O Hf O O O Hf Hf Hf O O O Hf Hf O O O O O O O O O O O Hf O O Hf O Hf O Hf O O Hf Hf O O Hf O O Hf Hf Hf O O O O O Hf Hf Hf O O O O O O Hf O O O Hf Hf O O Hf Hf O O O O O O O In O O U O O O U In In O O O U O O In O O O U", "tags": "10001101011011010100010001101011110100110100101110011000110110110010001012112222121121221212222111111221211221212112211222212111121221121112221211111111111111111111111111", "positions_angstrom": [[-0.081, 4.859, 13.006], [0.661, 9.747, 8.37], [6.392, 0.08, 6.106], [7.056, 6.276, 7.995], [9.484, 3.181, 11.594], [6.603, 4.471, 9.92], [3.548, 4.322, 8.617], [1.103, 9.863, 10.886], [1.014, 5.761, 5.748], [2.773, 8.299, 9.834], [8.391, 0.751, 12.076], [2.032, 4.522, 6.046], [3.868, 6.842, 11.894], [6.439, 9.293, 10.074], [0.21, 8.219, 6.252], [8.485, 1.93, 9.606], [8.786, 9.761, 7.095], [3.507, 5.384, 9.81], [6.623, 9.384, 8.52], [3.448, 2.837, 9.265], [7.683, 5.137, 8.926], [4.816, 0.365, 11.975], [4.848, 4.446, 7.648], [6.923, 8.059, 6.17], [3.56, 4.6, 5.395], [10.298, 6.095, 9.724], [7.118, 5.322, 12.486], [0.083, 6.417, 8.159], [1.873, 9.645, 9.475], [8.781, 2.547, 8.12], [7.847, 9.027, 10.798], [2.149, 5.026, 12.142], [3.948, 8.138, 10.967], [3.958, 9.409, 12.057], [0.452, 0.403, 5.992], [8.628, 0.562, 19.15], [10.4, 6.648, 6.549], [6.131, 1.59, 6.673], [0.508, 4.737, 10.247], [9.793, 9.089, 12.534], [1.228, 3.154, 5.598], [0.47, 3.959, 11.713], [7.602, 1.926, 7.232], [0.953, 1.858, 6.559], [0.207, 7.362, 10.656], [5.069, 4.354, 6.041], [8.712, 5.908, 9.913], [5.397, 8.091, 10.292], [3.716, 1.495, 11.726], [2.431, 1.623, 7.168], [10.278, 2.245, 7.613], [2.563, 1.999, 12.774], [8.363, 2.136, 11.216], [3.51, 1.493, 8.36], [5.62, 2.829, 5.721], [5.017, 1.381, 7.826], [8.308, 9.619, 12.234], [6.38, 4.281, 11.537], [8.871, 6.285, 6.062], [3.564, 5.315, 11.436], [1.358, 2.604, 11.889], [7.275, 6.494, 6.404], [7.443, 9.052, 13.449], [0.526, 8.563, 11.677], [2.263, 4.556, 7.658], [8.531, 4.134, 7.988], [5.792, 0.157, 10.7], [10.399, 9.663, 6.925], [6.222, 5.468, 5.649], [3.064, 0.186, 9.169], [1.566, 8.025, 12.807], [7.186, 9.444, 6.985], [10.149, 1.133, 17.031], [3.724, 10.254, 24.241], [0.896, 8.35, 18.488], [5.432, 7.819, 20.051], [8.96, 2.607, 22.239], [7.22, 7.814, 24.195], [7.226, 10.256, 24.243], [5.472, 3.855, 23.823], [0.248, 5.032, 18.923], [7.223, 1.196, 22.718], [6.247, 10.25, 16.216], [5.451, 1.451, 18.533], [3.722, 2.561, 24.19], [3.531, 2.899, 15.643], [3.726, 6.441, 22.717], [8.973, 0.077, 22.429], [6.794, 7.344, 15.656], [3.721, 5.004, 24.249], [5.944, 9.454, 18.969], [1.966, 2.601, 22.238], [0.227, 5.0, 24.253], [8.968, 7.855, 22.238], [5.475, 0.078, 22.426], [2.137, 6.183, 18.519], [9.393, 6.946, 14.563], [5.832, 4.41, 19.298], [8.265, 8.424, 15.202], [2.094, 0.849, 18.606], [1.204, 3.391, 18.234], [5.476, 9.106, 23.815], [5.469, 2.604, 22.235], [1.989, 7.764, 16.789], [7.222, 5.005, 24.253], [9.111, 2.398, 20.183], [3.568, 7.954, 15.19], [0.217, 2.558, 24.194], [8.97, 3.855, 23.828], [5.37, 2.731, 20.126], [5.475, 5.325, 22.433], [1.436, 2.476, 15.808], [7.223, 6.444, 22.723], [3.726, 1.322, 20.56], [5.036, 6.972, 18.234], [1.977, 9.103, 23.816], [0.227, 6.438, 22.721], [1.656, 0.608, 16.648], [4.786, 4.336, 11.813], [1.982, 7.85, 22.231], [7.216, 2.562, 24.196], [3.73, 7.811, 24.189], [8.975, 5.328, 22.441], [3.964, 10.563, 18.863], [3.723, 1.192, 22.716], [2.108, 7.686, 20.066], [10.126, 9.293, 20.458], [3.794, 6.529, 20.54], [7.186, 1.913, 20.637], [0.232, 7.809, 24.188], [0.256, 3.896, 20.512], [1.975, 5.323, 22.431], [8.974, 9.107, 23.821], [3.622, 9.063, 20.189], [7.649, 1.987, 16.757], [0.225, 10.25, 24.246], [4.114, 5.169, 18.611], [1.856, 2.466, 19.998], [1.612, 6.224, 15.702], [1.971, 0.075, 22.427], [0.222, 1.19, 22.72], [1.973, 3.854, 23.823], [0.229, 1.338, 20.618], [5.476, 7.853, 22.231], [8.542, 3.279, 14.721], [3.918, 4.361, 16.85], [8.492, 9.046, 17.28], [3.588, 1.071, 16.389], [8.488, 0.416, 14.838], [5.167, 8.198, 16.475], [7.31, 7.245, 20.399], [9.106, 3.582, 18.563], [7.304, 0.241, 17.826], [9.188, 6.467, 18.503], [0.334, 6.616, 20.496], [2.129, 0.731, 13.702], [7.056, 1.586, 14.633], [8.545, 5.199, 13.878], [2.73, 9.339, 13.981], [6.938, 2.746, 11.797], [10.071, 4.798, 16.535], [3.435, 3.742, 19.899], [9.907, 2.979, 16.591], [3.443, 9.092, 17.515], [5.64, 2.749, 14.972], [1.284, 6.165, 13.764], [5.571, 0.567, 13.371], [1.244, 9.35, 15.737], [3.161, 3.141, 13.748], [9.289, 8.022, 19.547]]}, "run_times": ["melt and quench of 2 cells with the learned potential PET-MAD, 64 runs (170 atoms): 2,720 to 5,560 s each on 4 vCPUs (AMD EPYC, Intel Xeon).", "r²SCAN relaxation, 128 runs (170 atoms): 458 to 3,159 s each on 16 vCPUs (AMD EPYC, Intel Xeon).", "HSE06 single point, 4 runs (170 atoms): 828 to 1,350 s each on 16 vCPUs (AMD EPYC, Intel Xeon)."]}